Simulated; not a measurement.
{"formula": "AgCuCdSiSe4", "space_group": "I-4", "property": "point defect", "of": {"defect": "N on Se's site"}, "method": {"name": "HSE06 supercell at one k-point, with the atoms held where r²SCAN left them after a search in PBEsol, and corrected for its size", "program": "VASP 6.6.1, with our DFT code for the band gap and the permittivities, and pydefect 0.10.1 for the correction", "known_error": "Only two deep acceptors' levels were checked, which were 0.06 and 0.13 eV deeper than measured; it binds localised holes less deeply than our study in r²SCAN, by up to 2 eV in the widest gaps."}, "notes": ["Charges from +1 to −1 were calculated, in a supercell of 48 atoms whose images lie 10.8 Å apart. There, at one mean-value k-point, away from Γ, VASP relaxed nine defect structures with PBEsol, and then, with r²SCAN, the best at each charge that the defect held. A relaxation stops, often at its first step in the second functional, once it is predicted to gain under 4 meV more in the first or 8 meV in the second, and that gain is counted. One that runs out of steps may have up to 50 meV left. The size correction (after Kumagai and Oba) uses a static permittivity of 10.1 to 11.6 by axis.", "Only the nearest neighbours are listed, so longer bonds may be left out.", "The remaining notes are on the crystal's structure and ground state.", "r²SCAN puts Cu's and Ag's filled d levels too high, so such a compound's gap is typically 0.6 to 1.1 eV too narrow, and can close."], "structure": {"cell": {"a": 5.832, "c": 11.269}, "sites": [["Ag", "2a", 0, 0, 0], ["Cu", "2b", 0, 0, 0.5], ["Cd", "2c", 0, 0.5, 0.25], ["Si", "2d", 0, 0.5, 0.75], ["Se", "8g", 0.2054, 0.2622, 0.6265]], "relaxed_in": "r²SCAN", "starting_structure": "a calculated one from the Open Quantum Materials Database"}, "values": {"host_band_gap_eV": 1.37, "stable_charges": [0, -1], "further_charges_may_be_stable": true, "transition_levels": [{"charges": "0/-1", "above_valence_band_eV": 0.34, "below_conduction_band_eV": 1.03}]}, "ground_state": {"method": "r²SCAN", "program": "our DFT code", "energy_above_hull_meV_per_atom": 12, "magnetic_order": "none"}, "notes_on_the_results": {"notes": ["VASP then ran HSE06 on three of the defect's structures and on the perfect cell, with the atoms held. Those are the states that were stable in r²SCAN or might become so, and the hybrid hasn't tested any other charge. The valence-band top is the perfect cell's highest level, moved by r²SCAN's step from its k-point to the true top, and the gap of 1.4 eV is HSE06's by our DFT code.", "As the Fermi level rises through the gap, the defect's charge goes from 0 to −1. (0/−1) lies 0.34 eV above the valence-band top and 1.03 eV below the conduction-band bottom. No positive state was found to be stable in the gap (but no starting structure put a second hole into the first one's distortion).", "Counting from the valence-band top, the study from r²SCAN's energies, in the same gap, has (0/−1) at 0.38 eV. That study's energy at a charge of 0 isn't plain r²SCAN's, whose self-interaction tends to spread a carrier. The trapped hole's energy is taken from its orbital, as calculated in the same structure without that carrier.", "At a charge of −1, it has 1 Si at 1.67 Å, 1 Cu at 1.95 Å, 1 Cd at 2.23 Å and 1 Ag at 2.24 Å, where Se had 1 Si at 2.30 Å, 1 Cu at 2.41 Å, 1 Ag at 2.63 Å and 1 Cd at 2.69 Å, and lies 0.3 Å off the site. At a charge of 0, with one unpaired electron and 59% of the atoms' spin on one Cu and one N, it has 1 Si at 1.70 Å, 1 Cu at 1.93 Å, 1 Ag at 2.25 Å and 1 Cd at 2.29 Å, where Se had 1 Si at 2.30 Å, 1 Cu at 2.41 Å, 1 Ag at 2.63 Å and 1 Cd at 2.69 Å, and lies 0.3 Å off the site.", "With self-interaction taken out, the study in r²SCAN traps a hole 0.38 eV from the valence-band top, at a charge of 0. Methods can differ by half an eV or more on such a carrier, even on one structure."]}, "run_times": {"this_property": ["Our DFT code, r²SCAN single point (8 atoms, 4×4×4 k-mesh): 8 s on 4 vCPUs (AMD EPYC).", "Our DFT code, HSE06 single point with band energies (8 atoms, 75 k-points, bands at 1 k-point): 58 s on 16 vCPUs (AMD EPYC).", "Our DFT code, r²SCAN single point with band energies (8 atoms, 5×5×5 k-mesh, bands at 4 k-points): 15 s on 4 vCPUs (AMD EPYC).", "Our DFT code, r²SCAN DFPT Γ-point phonons, permittivity and Born charges with their ground state (8 atoms, 200 k-points, further k-points of its own for the field's response): 75 s on 16 vCPUs (AMD EPYC).", "pydefect, finite-size charge corrections, 12 runs: 2 to 3 s each on 4 vCPUs (AMD EPYC), summing to 30 s.", "Its runs, timed or not, include those on the perfect crystal, and the semilocal search for the defect's structures."]}}